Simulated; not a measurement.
{"formula": "Ra2AcRuO6", "space_group": "R-3", "property": "band gap", "method": {"name": "HSE06, without phonons or spin–orbit coupling", "program": "dft", "known_error": "In our one test on a magnet of a 4d or 5d metal HSE06's gap was about 2 eV wider than the measured one, and in 44 magnetic insulators of 3d metals it missed by 0.7 eV on average."}, "notes": ["Whether the gap is direct is judged in the zone of the magnetic cell, which is twice as large as the crystal's primitive cell and folds its bands.", "Excitations within a partly filled d shell can absorb light far below this gap.", "Spin–orbit coupling, which is left out, may change this gap.", "The remaining notes are on the crystal's structure and ground state.", "Nearly all the compounds of Ra from which the hull is built are copies of like elements' compounds, so a missing competing phase is likelier than usual.", "The magnetic orders were compared without spin–orbit coupling, which is strong on Ru, and can change which is lowest.", "r²SCAN can choose the wrong magnetic order, or give one to a crystal that really has none."], "structure": {"cell": {"a": 6.213, "c": 15.097}, "sites": [["Ra", "6c", 0, 0, 0.251], ["Ac", "3a", 0, 0, 0], ["Ru", "3b", 0, 0, 0.5], ["O", "18f", 0.0368, 0.4896, 0.2417]], "relaxed_in": "r²SCAN", "starting_structure": "a guess, made by putting other elements into another crystal's structure, with its cell estimated from like compounds, by learned potentials and a fit to DFT's volumes"}, "values": {"band_gap_eV": 2.51, "gap_type": "indirect", "least_direct_gap_eV": 2.6, "band_gap_with_spin_orbit_eV": null}, "ground_state": {"method": "r²SCAN", "program": "dft", "energy_above_hull_meV_per_atom": 0, "band_gap_eV": 1.25, "band_gap_with_spin_orbit_eV": 1.24, "magnetic_order": "antiferromagnetic"}, "notes_on_the_results": {"notes": ["HSE06 with spin–orbit coupling isn't set up here for magnets. The change that the coupling makes in r²SCAN would leave a gap of 2.51 eV, but what it does to this partly filled shell there needn't hold in HSE06."]}, "run_times": {"this_property": ["HSE06 single point with band energies (20 atoms, 12 k-points, bands at 9 k-points, spin-polarised): 81 s on 32 vCPUs (Intel Xeon)."]}}